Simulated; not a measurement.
{"formula": "CoNi9Ga2", "space_group": "P4/mmm", "property": "optical response and colour of a metal", "method": {"name": "r²SCAN", "program": "dft", "known_error": "In our tests on 21 metals, its reflectance near 633 nm missed the measured one by 4 percentage points in the median, but by 19 to 28 in copper, TiN and AuAl₂, and in an earlier test by 38 in VN."}, "notes": ["The spectrum is that of independent particles, without local fields or spin–orbit coupling. The free electrons' damping isn't calculated, but taken as 0.1 eV. The transitions between bands are smeared by 0.1 eV, and their lifetimes, which would smooth peaks and dips, are left out.", "A reflectance is a flat surface's at normal incidence, and the colour is that of its mirror reflection in daylight. They and ε are means over polarisations. The film is free-standing and has that mean ε, and the sunlight is AM1.5G. The sphere is far smaller than the wavelength, and a value for a range is a mean over photon energy.", "These are the figures of the magnetic order that is given, and can change much with that order. The plasma energy and colour can be far off if the moments are false.", "The lowest plasmon is taken as the first energy at which ε₁ rises through zero with an ε₂ under 2, or under 5 if that zero is sharp. The strongest peak of energy loss can lie far higher. Over 8 eV ε₁ often grazes zero, so the plasmon can be many eV wide, and another zero could have counted. Its energy hasn't been tested against measurement.", "The remaining notes are on the crystal's structure and ground state.", "r²SCAN puts the magnetic metals Cr, Fe and Co too low in energy beside many of their compounds, so one that has been made can seem unstable, most of all where that element is among its competing phases.", "r²SCAN can give a metal moments that are too large, or that the real one lacks, and can choose the wrong order."], "values": {"unscreened_plasma_energy_of_free_electrons_eV": 4.24, "least_unscreened_plasma_energy_over_polarisations_eV": 3.68, "polarisation_of_plasmon_and_onset": "across c", "lowest_plasmon_eV": 13.1, "interband_onset_eV": null, "reflectance_percent": {"450 nm": 64, "550 nm": 67, "633 nm": 68, "650 nm": 69}, "permittivity_at_633_nm": {"ε1": -13, "ε2": 24}, "interband_ε2": {"0.5 eV": 54, "0.75 eV": 90, "1 eV": 76, "1.25 eV": 51, "1.5 eV": 38, "2 eV": 23, "3 eV": 11, "5 eV": 6.0}, "plasmonic_quality_−ε1/ε2_at_633_nm": 0.55, "colour_CIELAB": {"L*": 86, "a*": -1, "b*": 3, "C*": 3}, "sunlight_absorbed_by_an_opaque_piece_percent": 30, "daylight_through_a_10_nm_film_percent": 19, "width_of_hyperbolic_range_eV": 0.0, "absorption_of_a_small_sphere_in_water_um2_per_um3": {"400 to 700 nm": 15, "700 to 1350 nm": 3.0}, "mean_interband_ε2_from_800_to_2500_nm": 65}, "structure": {"cell": {"a": 3.518, "c": 10.597}, "sites": [["Co", "1a", 0, 0, 0], ["Ni", "1c", 0.5, 0.5, 0], ["Ni", "2e", 0, 0.5, 0.5], ["Ni", "2h", 0.5, 0.5, 0.3317], ["Ni", "4i", 0, 0.5, 0.1623], ["Ga", "2g", 0, 0, 0.3328]], "relaxed_in": "r²SCAN", "starting_structure": "a calculated one from the Alexandria database"}, "ground_state": {"method": "r²SCAN", "program": "dft", "energy_above_hull_meV_per_atom": 5, "magnetic_order": "ferromagnetic"}, "notes_on_the_results": {"notes": ["The free electrons' plasma energy is 4.24 eV (4.5 across c and 3.7 along c). The plasmon is given for light polarised across c, where the crystal conducts best. That polarisation's ε₁ first rises through zero at 0.55 eV, but with an ε₂ of 70 that is too damped to count as a plasmon. The lowest zero that is sharp, or has little loss, is the plasmon at 13.10 eV.", "Up to 8 eV, the mean ε₂ of the transitions between bands has local peaks of 93 at 0.8 eV and 7.6 at 6.1 eV. For light polarised across c, the ε₂ of the transitions between bands is already over 1 at 0.3 eV, the lowest energy that is looked at, so no onset is given. A clear window, in which it stays under 1 just above the plasmon, is looked for only where the plasmon lies under 5 eV.", "The absorption of a small sphere of it in water has no strong, clear peak between 0.5 and 5 eV, but rises to 65 μm² per μm³ by 5 eV. The sphere's plasmon needs ε₁ near −3.5 and a small ε₂.", "From 5.59 eV to 5.76 eV, ε₁ is negative for one polarisation and positive for another, and that is the widest of several such stretches. But to count as hyperbolic it has to be larger in size than ε₂ in both, and no such range is 0.05 eV wide. Within that stretch it comes nearest at 5.68 eV, where ε is 0.30 + 7.3i across c and −0.29 + 6.9i along c."]}, "run_times": {"this_property": ["r²SCAN single point with independent-particle optics (12 atoms, 726 k-points, 363-point k-mesh for the optics, 202 bands, k·p interpolation between the k-points, spin-polarised): 1.9 min on 16 vCPUs (AMD EPYC)."]}}